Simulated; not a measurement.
{"formula": "ZnSnO3", "space_group": "R-3c", "property": "large polarons", "method": {"name": "r²SCAN, by Fröhlich's model and Feynman's solution of it, from the band masses, the Born charges and the vibrations at Γ", "program": "dft", "known_error": "In our tests on six simple semiconductors and halides, the electrons' coupling lay within 20% of the value that follows from measurements in five (listed by Devreese, arXiv:cond-mat/0004497) and was half of it in CuCl (whose measured phonon we took from memory), and holes, edges of d or f bands and compounds of Pb, Bi or Po weren't tested."}, "notes": ["The values leave out spin–orbit coupling.", "The remaining notes are on the crystal's structure and ground state.", "The gap of an oxide of Zn, Cd, In or tetravalent Sn in r²SCAN is often half the real one."], "caution": "Some of these results are doubtful; see the notes after them.", "values": {"electron_frohlich_coupling": null, "electron_polaron_binding_meV": null, "electron_polaron_mass_m_e": null, "hole_frohlich_coupling": null, "hole_polaron_binding_meV": null, "hole_polaron_mass_m_e": null, "mean_longitudinal_polar_phonon_meV": null}, "structure": {"cell": {"a": 5.306, "c": 14.04}, "sites": [["Zn", "6a", 0, 0, 0.25], ["Sn", "6b", 0, 0, 0], ["O", "18e", 0.3611, 0, 0.25]], "relaxed_in": "r²SCAN", "starting_structure": "a calculated one from the Open Quantum Materials Database"}, "ground_state": {"method": "r²SCAN", "program": "dft", "energy_above_hull_meV_per_atom": 50, "magnetic_order": "none"}, "notes_on_the_results": {"notes": ["A vibration at Γ is imaginary, at 78i cm⁻¹, so the crystal would distort. That vibration's kinetic energy is 60% Zn and 35% O. The model can't be solved with that vibration. ε∞, which doesn't depend on the vibrations, is 4.32.", "The remaining notes are on the crystal's structure and ground state.", "Another structure of this formula, one from the Materials Project in space group R3c, lies 18 meV per atom below the crystal."]}, "run_times": {"this_property": ["r²SCAN DFPT Γ-point phonons, permittivity and Born charges with their ground state (10 atoms, 5×5×5 k-mesh, further k-points of its own for the field's response): 22 s on 16 vCPUs (AMD EPYC).", "r²SCAN single point with band energies (10 atoms, 108 k-points, bands at 56 k-points): 16 s on 4 vCPUs (Intel Xeon).", "Together these used 6.9 vCPU-minutes."]}}